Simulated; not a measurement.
{"formula": "BiV3O9", "space_group": "C222_1", "property": "piezoelectric response", "method": {"name": "r²SCAN, from the Berry phases and stresses of strained cells, the Born charges and the vibrations at Γ, at 0 K", "program": "dft", "known_error": "In our tests of r²SCAN on three crystals like wurtzite, d₃₃ was 2 to 20% from the measured one, and a soft crystal's coefficients, or those whose electrons' and atoms' parts largely cancel, can be much further off."}, "notes": ["The values leave out spin–orbit coupling.", "The remaining notes are on the crystal's structure and ground state.", "With spin–orbit coupling a gap in r²SCAN is usually too narrow, so it needn't be nearer the real one than the gap without."], "values": {"largest_longitudinal_e_C_per_m2": null, "largest_longitudinal_d_pC_per_N": null, "largest_shear_d_pC_per_N": null, "size_of_hydrostatic_d_pC_per_N": null, "largest_longitudinal_g_mV_m_per_N": null, "largest_thickness_coupling_k2_percent": null, "largest_shear_thickness_coupling_k2_percent": null, "largest_clamped_film_e31f_C_per_m2": null, "largest_harvesting_figure_GPa": null, "e_C_per_m2": null, "d_pC_per_N": null}, "structure": {"cell": {"a": 8.997, "b": 11.779, "c": 7.521}, "sites": [["Bi", "4a", 0.1235, 0, 0], ["V", "4a", 0.7429, 0, 0], ["V", "8c", 0.0279, 0.3239, 0.468], ["O", "4b", 0, 0.3719, 0.25], ["O", "8c", 0.0147, 0.186, 0.4767], ["O", "8c", 0.1265, 0.3884, 0.9262], ["O", "8c", 0.1513, 0.0259, 0.6783], ["O", "8c", 0.1939, 0.3729, 0.5366]], "relaxed_in": "r²SCAN", "starting_structure": "a calculated one from the Alexandria database"}, "ground_state": {"method": "r²SCAN", "program": "dft", "energy_above_hull_meV_per_atom": 45, "magnetic_order": "none"}, "notes_on_the_results": {"notes": ["No reliable coefficients were found. A vibration at Γ is imaginary, at 44i cm⁻¹, so in r²SCAN the crystal would distort, unless zero-point motion or heat holds it. The response to a strain is given only at a minimum. That vibration's kinetic energy is 40% Bi, 38% O and 23% V. Moving the atoms along the vibration at 44i cm⁻¹ would lower the space group to P2_1.", "The remaining notes are on the crystal's structure and ground state.", "Without spin–orbit coupling, a wide gap in r²SCAN of an oxide of Bi is typically within about 10% of the measured edge of absorption."]}, "run_times": {"this_property": ["r²SCAN DFPT Γ-point phonons, permittivity and Born charges with their ground state (26 atoms, 36 k-points, further k-points of its own for the field's response): 4.7 min on 4 vCPUs (AMD EPYC)."]}}